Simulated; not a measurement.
{"formula": "Eu2SnBr6", "space_group": "R-3m", "property": "magnetic ground state among collinear orders", "method": {"name": "r²SCAN+rVV10", "program": "dft", "known_error": "On compounds whose moments are Eu's in our tests, it told rightly whether a magnet has a net moment or is an antiferromagnet in 40 of 65, gave a net moment to 25 of the 51 antiferromagnets, and gave moments to all 6 that have no magnetic order. Its competing phases and elements may have used any of our builds. Put on one zero, their energies agreed within 0.13 meV per atom in nine of ten, but about one magnetic run in fifty ended in another state."}, "notes": ["The moments are spins alone, and a site's is that within a sphere whose radius is about 0.4 of its atom's shortest bond.", "The values with spin–orbit coupling rest on a further run, with no atom moved and the spins started along c. All the others leave it out.", "The polarisation is averaged over about 0.1 eV.", "r²SCAN can make the volume of a compound of divalent Eu 5% too small.", "This is the lowest state found from 12 collinear starts."], "caution": "Some of these results are doubtful; see the notes after them.", "values": {"magnetic_order": "ferromagnetic", "kind_of_order_is_decided_in_this_method": false, "net_moment_μB_per_formula_unit": 13.99, "magnetisation_T": 0.52, "site_moments_μB": {"Eu": 6.88}, "with_spin_orbit": {"sizes_of_spin_moments_μB": {"Eu": 6.85}, "net_spin_moment_μB_per_formula_unit": 13.93}, "without_it_on_the_same_k_points": {"sizes_of_spin_moments_μB": {"Eu": 6.88}, "net_spin_moment_μB_per_formula_unit": 13.98}}, "structure": {"cell": {"a": 4.414, "c": 55.668}, "sites": [["Eu", "6c", 0, 0, 0.4439], ["Sn", "3a", 0, 0, 0], ["Br", "6c", 0, 0, 0.0819], ["Br", "6c", 0, 0, 0.1939], ["Br", "6c", 0, 0, 0.3046]], "relaxed_in": "r²SCAN+rVV10", "starting_structure": "a calculated one from the Open Quantum Materials Database"}, "ground_state": {"method": "r²SCAN+rVV10", "program": "dft", "energy_above_hull_meV_per_atom": 61}, "notes_on_the_results": {"notes": ["The magnetic order is undecided, since the lowest states are too close to rank with confidence. One of them has opposed spins and no net moment, and the values are for another.", "It isn't a half-metal: the minority spin has a gap of 2.24 eV, but the bands that touch have opposite spins. r²SCAN puts europium's filled 4f states too high, which often closes a gap, and then makes its magnetic order and spin polarisation unreliable. In that functional the crystal's electrons nearly fill whole bands, so the real one may well be a semiconductor.", "Spin–orbit coupling takes the ground state's density of states at the Fermi level from 0.15 to 0.28 per eV per atom.", "r²SCAN+rVV10 can choose the wrong magnetic order in a metal."]}}